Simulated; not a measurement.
{"formula": "Ca5Bi3H", "space_group": "P6_3/mcm", "property": "effective masses", "method": {"name": "r²SCAN+rVV10 without spin–orbit coupling or phonons, as the bare bands' conductivity masses, averaged over each edge's carriers at 300 K", "program": "The DFT code and BoltzTraP2 26.3.1"}, "notes": ["A carrier's mass is the harmonic mean over directions.", "The distance to the next band is the least at one k-point, among the states within 0.1 eV of the edge.", "Spin–orbit coupling on its heavy atoms can change the masses markedly.", "Coordinates of k are in the reciprocal axes of the conventional cell.", "The remaining notes are on the crystal's structure and ground state.", "The ground state's two gaps alone don't show whether spin–orbit coupling has inverted the bands.", "Without spin–orbit coupling, the gap in r²SCAN+rVV10 of a compound of Pb, Bi or Po can be far wider than the real one, as it is in PbTe and Bi₂Te₃.", "With spin–orbit coupling a gap in r²SCAN+rVV10 is usually too narrow, unless the bands are inverted, so it needn't be nearer the real one than the gap without."], "caution": "Some of these results are doubtful; see the notes after them.", "values": {"electron_mass_mₑ": 1.4, "electron_masses_by_direction_mₑ": {"in the ab plane": 2.9, "along c": 0.72}, "electron_density_of_states_mass_mₑ": 3.6, "effective_density_of_conduction_states_at_300_K_per_cm3": 1.7e+20, "conduction_bottom_at": "near k = (0.38, 0.21, 0)", "distance_to_the_next_conduction_band_eV": 0.0, "hole_mass_mₑ": 0.14, "hole_masses_by_direction_mₑ": {"in the ab plane": 0.18, "along c": 0.1}, "hole_density_of_states_mass_mₑ": 0.14, "effective_density_of_valence_states_at_300_K_per_cm3": 1.3e+18, "valence_top_at": "Γ", "distance_to_the_next_valence_band_eV": 1.75}, "structure": {"cell": {"a": 9.106, "c": 6.915}, "sites": [["Ca", "4d", "1/3", "2/3", 0], ["Ca", "6g", 0.2412, 0, 0.25], ["Bi", "6g", 0.609, 0, 0.25], ["H", "2b", 0, 0, 0]], "relaxed_in": "r²SCAN+rVV10", "starting_structure": "a guess, made by putting other elements into another crystal's structure, and relaxing or resizing it with learned potentials"}, "ground_state": {"method": "r²SCAN+rVV10", "program": "dft", "energy_above_hull_meV_per_atom": 0, "magnetic_order": "none"}, "notes_on_the_results": {"notes": ["HSE06 puts the conduction bottom at Γ, so the electrons' masses may differ from these.", "Spin–orbit coupling may invert these bands, which would make these masses false."], "on_the_method": {"known_error": "Spin–orbit coupling takes much of this crystal's gap, so these masses can be far off, which our tests don't cover."}}, "run_times": {"this_property": ["r²SCAN+rVV10 single point with band energies, 6 runs (18 atoms, 80 k-points): from 12 s (bands at 20 k-points) to 75 s (bands at 320 k-points) on 16 vCPUs (Intel Xeon), summing to 3.6 min.", "r²SCAN+rVV10 single point with band energies (18 atoms, 80 k-points, bands at 1 k-point): 15 s on 4 vCPUs (Intel Xeon).", "BoltzTraP2, band interpolation and Boltzmann transport (18 atoms, 6 bands, 348 irreducible k-points): 10 s on 4 vCPUs (AMD EPYC).", "Together these used 60 vCPU-minutes."]}}